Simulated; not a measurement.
{"formula": "MgIn6WO12", "space_group": "P-1", "property": "altermagnetism and spin splitting", "method": {"name": "r²SCAN+U (U = 3 eV on W)", "program": "dft", "known_error": "Its classing of a given order agreed with a second analysis for all 137 antiferromagnets in our tests, so it is as sure as the calculated order and structure."}, "notes": ["In the calculated order, spins are opposed in half of the W–W pairs at 6.31 Å and in all at 6.35 Å. The real crystal's pattern can be another.", "The values leave out spin–orbit coupling.", "The remaining notes are on the crystal's structure and ground state.", "The crystal's structure is within 0.1 Å of space group R-3.", "The gap in r²SCAN+U may be too narrow, but a U on Mo or W can also open a gap in a crystal that is really a metal.", "The magnetic orders were compared without spin–orbit coupling, which is strong on W, and can change which is lowest.", "r²SCAN+U can choose the wrong magnetic order, or give one to a crystal that really has none.", "With a U, an order of the d orbitals can distort a crystal far more than it really does."], "caution": "The crystal's structure or ground state is in some doubt; see the notes after the results.", "values": {"is_altermagnet": false, "largest_spin_moment_within_a_sphere_μB": 0.95}, "structure": {"cell": {"a": 6.303, "b": 6.316, "c": 6.351, "alpha": 92.33, "beta": 91.85, "gamma": 91.74}, "sites": [["Mg", "1a", 0, 0, 0], ["In", "2i", 0.0569, 0.7613, 0.574], ["In", "2i", 0.2414, 0.4252, 0.9444], ["In", "2i", 0.4253, 0.9418, 0.2377], ["W", "1h", 0.5, 0.5, 0.5], ["O", "2i", 0.0433, 0.6879, 0.8964], ["O", "2i", 0.0967, 0.9524, 0.3101], ["O", "2i", 0.1993, 0.4241, 0.5811], ["O", "2i", 0.3079, 0.0959, 0.9568], ["O", "2i", 0.424, 0.8046, 0.5679], ["O", "2i", 0.4302, 0.5866, 0.1918]], "relaxed_in": "r²SCAN+U (U = 3 eV on W)", "starting_structure": "a calculated one from the Materials Project"}, "ground_state": {"method": "r²SCAN+U", "program": "dft", "energy_above_hull_meV_per_atom": 57, "magnetic_order": "antiferromagnetic"}, "notes_on_the_results": {"notes": ["It isn't an altermagnet, since a translation takes one spin's atoms to the other's, which makes the two spins' bands the same at every k-point. None of the orders that were searched is one.", "The remaining notes are on the crystal's structure and ground state.", "The crystal's relaxation began in space group R-3 with 20 atoms in the primitive cell, and didn't keep that symmetry.", "Learned potentials relaxed some other structures of this formula and put them higher, and DFT didn't calculate them, so one may still be lower.", "The lowest calculated mixture of competing phases rests on the fitted energy of W, with which that metal's compounds are usually off by 0.1 eV for each of its atoms, and seldom by over 0.3. Alloys and other metal-rich compounds of W are left out in r²SCAN+U, and one of them might lower the mixture."]}}